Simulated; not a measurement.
{"film": "CuAl", "face": "η₂-CuAl(001)", "precursor": "Cu(hfac)(vtms)", "co_reactants": ["Al(N(CH3)2)3", "H2"], "abbreviations": {"vtms": "vinyltrimethylsilane, SiC5H12", "Hhfac": "hexafluoroacetylacetone (enol), C5H2O2F6", "hfac": "hexafluoroacetylacetonate, C5HO2F6"}, "about": "A calculated cycle of thermal atomic layer deposition (ALD), in growth on one face of the film itself, so it says nothing of nucleation on another material. Its values are calculated, and use a measurement only where they say so. The precursor and the process may never have been tried, and volatility wasn't calculated. * marks an adsorbed species, (g) a gas and (s) a solid. Formulas show which atoms are joined, and no multiple bonds.", "caveat": "In rev-vdW-DF2's tests of this slab with Cl, CO and an adatom, a finer k-mesh than the energies' moved an energy of adsorption by up to 0.02 eV (1.6%), a wider cell (where the site was the same) by 0.01 eV (1.1%), and more held layers by 0.05 eV (3.6%), where the percentages are of those energies' mean size. The film is taken to be this form of the crystal, though it may grow in another, or be amorphous.", "series": ["Thermal ALD on η₂-CuAl(001) with Al(N(CH3)2)3 and then H2, in which the metal's precursor changes", "Thermal ALD on η₂-CuAl(001) from Cu(hfac)(vtms), in which the co-reactant changes", "Thermal ALD from Cu(hfac)(vtms) and Al(N(CH3)2)3 and then H2, in which the film or its face changes"], "conditions": "Cu(hfac)(vtms) at 10 Pa for 2 s, then Al(N(CH3)2)3 at 100 Pa for 10 s, then H2 at 100 Pa for 10 s, each followed by 5 s in vacuum. Single Al(N(CH3)2)3 units are in equilibrium with larger molecules, which are taken to land as such units with no barrier.", "method": {"slab": "The slab was cut from the crystal at rev-vdW-DF2's lattice (a = 12.064, b = 4.085, c = 6.914 Å), and is 11.3 Å thick, with its lowest 70% of atoms held and Al and Cu outermost. That cell is monoclinic, with β = 124.9°. In rev-vdW-DF2 it had the lowest surface energy of 43 endings of 6 low-index faces that aren't polar, each in its smallest cell, at chemical potentials midway between those of the film's equilibria with its two neighbouring solids.", "dft": "Plane-wave PAW DFT in our DFT code. Each adsorbed fragment and each step was calculated alone on a slab about 11 to 14 Å wide. Learned potentials proposed poses and paths, and rev-vdW-DF2 gave the structures and the adsorbates' harmonic vibrations. r²SCAN+rVV10, optB88-vdW and RPBE are single points on those. optB88-vdW is close kin to rev-vdW-DF2, so their agreement shows little. RPBE has no dispersion, and can leave a molecule unbound on those structures, which acts as a false barrier to its landing, so its kinetics means little for bulky precursors.", "network": "The steps were listed by rule: the loss of each ligand, the scissions of small fragments, chosen transfers of H and of ligands, and the ways to volatile products. A step outside that list may be faster. A metal complex or silane that any of our cycles doses is taken only in the pose in which it lands, even where a step makes it on the face. Some have a form that is lower by 0.2 to about 2 eV, so such a step can be far too slow. A larger ligand breaks down only by the one or two routes that a rough search with the learned potential PET-MAD found easiest, and takes H in one order. That choice matters: for one Ru precursor, adding other cycles' carbon fragments cut the growth 7 to 600 times, and the precursor's own deposition thousands of times. The co-reactant by itself runs on all this cycle's steps, which depend on the precursor's ligands, so its own deposit, and whether growth counts as self-limited, can differ greatly between cycles on one face.", "rates": "Harmonic transition-state theory, on the adsorbates' own modes less a saddle's lowest, with those under 50 cm⁻¹ raised to that, and ideal gases with their full entropy. There's no tunnelling, and equivalent paths count once. Diffusion and a molecule's landing in its adsorbed state are assumed to have no barrier. An atom joins or leaves a solid, with no barrier, as a bare adatom. On a flat face a lone one usually lies well above the solid, so the last ligand may leave more easily at a real step or island. A metal atom can also do so with one of the face's O, as at a kink, and in a further run with one halogen. Either can give etching, which may or may not be real. Where DFT's layers of a compound film's own elements, or of Al or Zn, gather into islands, atoms also pass straight between those and the solids, which can speed etching as well as growth, though a step's values are a lone adatom's. Other atoms first have to leave theirs.", "simulation": "Our own mean-field rate equations, with 15 sites a nm² and nothing fitted to measurements, ran from the clean face for up to 100 cycles. Residues can go on building up for thousands, so even a growth that isn't marked as still changing may later fall, or stop. By-products never return, one with a metal, Si or B but no C or H leaves no faster than its vapour pressure in that functional allows (where it isn't also a reactant, and the calculated solids and 100 Pa of O2 can make it up; RPBE's is often many powers of ten above the others', and can give false etching), and the face keeps its structure. In a cycle, residues stay on top and block the face, and a solid that their chemical potentials favour is only noted. The precursor was also run by itself, on the steps that all its cycles on this face share, and once more with its metal's carbides, nitrides, oxides and phosphides free to grow and one atomic layer of the film within reach. Any carbon of its own can also become graphite, with no barrier, in a third such run, and in no other. In those three its own O, and its N except on a nitride, are crowded as its other fragments are. No other solid has a surface of its own, so the model can miss the growth of an oxide that ends a real window. The cycles ended sooner only where they repeated exactly, or were very slow to integrate. Any others are marked as still changing if their deposit varied by over 5% plus 0.005 atoms a nm² in the last 30, unless they swing. A swing's mean can depend on the time steps. The metal and each calculated compound of the film's two elements can grow, with no barrier to nucleation or to mixing, though a bare metal atom reaches a compound only through its pure solid, and one atomic layer of the earlier film can react in each cycle, or in the whole of a reactant's run by itself. Many windows rest on that depth. Bare foreign adatoms that are under 1e-20 a site name no solid, unless the face also holds islands of them, or bare carbon chains.", "crowding": "A fragment's binding weakens as in DFT's layers of it, or of one with the same two or more atoms other than H, and steeply beyond the densest, which a small cell can make too sharp for a large ligand. Any other, and NH3, is raised by the layer's spreading pressure times its van der Waals footprint, and if it's volatile by at most its binding. Any attraction in DFT's layers is left out, unless single atoms gather into islands. A gas with a calculated vapour pressure counts as volatile above 1e-4 Pa, a sharp switch that can itself start or stop the growth. Only this cycle's own layers lend their curves, so another cycle on this face may crowd the same fragment differently. A molecule that may lie on top of the layer takes almost no room, so one that evaporates slowly can pile up past a layer. A metal complex's saddle is raised as its reactants are, and any other by the mean of its two sides. There are no hydrogen bonds between unlike species, so NH3 and H2O are hindered too much. In 5678 of our rev-vdW-DF2 calculations of a fragment or a saddle in a layer of another, made after this rule was chosen, the mean rise was 0.52 eV, and 0.80 eV by this rule, whose mean error was 0.50 eV (77% of the rises' mean size). 40% of those layers were of O, CO, Cl or F, and 75% on pure metals. A full layer can jam, since a step's products need their whole size in it, which can give a false lack of growth. Growth can be very sensitive to those sizes: making one residue 7% smaller cut one cycle's a hundredfold, and giving fragments that differ only in H their own sizes, in place of one, moved some onsets by over 200 K, in several functionals alike. The model also assumes that H crowds only H, that bare metal atoms crowd only each other, that a co-reactant's own O, N, halogen, Si, B, Al or Zn species crowd only each other (but for O beside a halide or oxide precursor), and that all the rest crowd each other. In DFT's layers those groups do crowd each other. The assumption stands in for a real layer's defects and for reactions on top of it, so the groups' amounts can add up to more than a real face holds. One further run has a single group. Where a layer was calculated in two cells, and its lone fragment binds more strongly in the wider one than in the narrower, that gain is left out, as is any smaller repulsion."}, "checks_against_measurements": ["This model missed our pass mark against published processes (70% of each outcome right, and temperatures within 50 K, better than guessing their median and 75% in order). So did an earlier version, whose cases guided its changes. It ran at its own doses, on flat faces, and is fitted to no case, but wasn't built blind to any. Growth counted, self-limited or not, at any temperature that the paper tried, unless one foreign solid stayed favoured. The figures are rev-vdW-DF2's. Its new cases are too few for a pass. Of 6 processes that grew the metal, it grew it in 3, but all of those are just old cases with one more dose. In 6 that grew an oxide or a nitride, it grew no metal, but nothing else either. For 7 precursors, its temperatures of decomposition were a mean 219 K from the published ones (42% of the absolute temperature; +162 K with its sign), or 120 K (23%; +40 K) if their carbon can become graphite, against 85 K for guessing their median. Many of the published ones are only upper bounds, and one is disputed. On the old cases, which are no test of the changes, it grew the metal in 19 of the 24 that did (RPBE in 4, and rev-vdW-DF2 in 2 if every adsorbate crowds every other), and wrongly in 3 of the 11 that didn't. It was off by 78 K (16%; +58 K) in 18 lowest reported temperatures of growth, against 47 K for guessing, and by 267 K (50%; +255 K) in 8 of decomposition, or 126 K (24%; +37 K) with graphite, against 86 K. Temperatures outside 50 to 650 °C count as those ends, and without graphite 9 of the 15 precursors didn't decompose below 650 °C. Most of the processes that grew the metal burn the ligands of Ru, Rh or Ir, and none confirms the model's growth from a chloride, or of a silicide or an aluminide.", "The model also missed our pass mark on published processes for Co, Cu, Ni, Pt, W and four nitrides, with no silicide or aluminide among them. They were listed beforehand, but the model was then changed after runs on closely related cycles, and a few weren't calculated. In rev-vdW-DF2 it grew the metal in 13 of 15 that did (7 if every adsorbate crowds every other, and 4 in RPBE), though two of those were only a Cu precursor's own decomposition. The count stayed at 13 until more of nitrogen's steps were added, which made it 14, but that came after these results had been seen, so the gain is no test. It grew the metal in just 2 of 12 more that had been set aside as poorer tests. It grew a conducting nitride in 2 of 10 that did, and only from 450 °C. Of 28 that gave an oxide, another nitride or nothing, it wrongly grew the conductor in 11 (4 with that crowding), and nothing in 14. With O₂ or O₃ as the only co-reactant, all 12 processes of Co, Cu, Ni and W really gave oxides, but it gave the metal in 7. It was off by a mean 122 K (23% of the absolute temperature; +89 K with its sign) in 11 lowest reported temperatures of growth, most of all on the nitrides, against 79 K for guessing their median. In 11 temperatures of decomposition, many only bounds and none on Cu or Ni, it was off by 264 K (51%; +264 K), or 135 K (26%; +84 K) with graphite, against 66 K. Those figures count as 650 °C the 2 that didn't grow below that, and the 7 that didn't decompose (1 with graphite).", "Against the tabulated enthalpies of 26 whole reactions of 12 precursors (halides, carbonyls and RuO₄), for each molecule of precursor, the mean absolute error was 1.57 eV (47% of the mean size) in rev-vdW-DF2, 1.59 (47%) in r²SCAN+rVV10, 1.94 (57%) in optB88-vdW and 1.76 (52%) in RPBE. Every one was too far uphill in every method, so the methods' spread doesn't show this error. VASP repeated three of them in all but RPBE, and was a further 0.05 to 0.36 eV uphill (2% to 13% of the error). In rev-vdW-DF2, 93 differences between them of over 0.3 eV (5.1 on average) were 15% off, and 95% had the right sign. So rev-vdW-DF2 missed our pass mark (0.5 eV and 15%). For 3 that burn two precursors' ligands, the mean absolute error was 5.53 eV (8.9% of the mean size) in rev-vdW-DF2, 4.46 (7.1%) in r²SCAN+rVV10, 5.67 (9.1%) in optB88-vdW and 4.88 (7.8%) in RPBE. So rev-vdW-DF2 missed our pass mark (the same).", "Against 15 barriers of small molecules on Ru, Rh, Ir and NiAl, derived from measurements (three are those of functionals that match molecular beams, one of them RPBE), the mean absolute error was 0.41 eV (46% of the mean size) in rev-vdW-DF2, 0.50 (55%) in r²SCAN+rVV10, 0.35 (39%) in optB88-vdW and 0.16 (18%) in RPBE. On average rev-vdW-DF2 put the 7 from the gas 0.56 eV (77%) too low, the 5 splittings on the surface 0.29 eV (31%) too low and the 3 recombinations 0.28 eV (22%) too high. In rev-vdW-DF2, 29 differences between them of over 0.2 eV (0.87 on average) were 58% off, and 86% had the right sign. So rev-vdW-DF2 missed our pass mark (0.2 eV and 25%, with differences under 50% off and 85% right in sign). RPBE met it. Trends between faces are barely tested. No measured case had a halogen, a precursor or a large ligand, or was on Mo or a silicide.", "Against 9 binding energies of H, O and small molecules on Ru, Rh and Ir, derived from measurements, the mean absolute error was 0.33 eV (29% of the mean size) in rev-vdW-DF2, 0.49 (43%) in r²SCAN+rVV10, 0.33 (29%) in optB88-vdW and 0.29 (25%) in RPBE. In rev-vdW-DF2, all of them were too strong. RPBE's error is mostly that of NH₃ and two alkanes, which it binds too weakly or not at all. In rev-vdW-DF2, 7 differences between them of over 0.2 eV (0.61 on average) were 25% off, and 100% had the right sign. So rev-vdW-DF2 missed our pass mark (0.2 eV and 25%, with differences under 50% off and 85% right in sign). Trends between faces are barely tested. No measured case had a halogen, a precursor or a large ligand, or was on Mo or a compound."], "this_network": {"fragments": 118, "steps": {"with a saddle": 169, "with no saddle on their lowest proposed path": 2, "with an estimated top": 2, "dropped, since a fragment of theirs falls apart by itself": 1, "left out for want of a value": 1}, "layers": 23, "left_out": ["AlH(hfac)* → AlH* + hfac*"]}, "how_steps_are_given": "Each functional's list is the reaction energy and the barrier (electronic, in eV), and log10 of the rate constant per second at 200, 300 and 400 °C. All are for the bare face, and count from reactants that lie apart, so crowding changes them. A rate is the constant times each reactant's coverage, and a landing's is for one site at its dose's pressure. The bonds and the prefactor are rev-vdW-DF2's, and the prefactor goes with the electronic barrier at 300 °C. The lists of fastest steps rank only scissions, chosen transfers and desorption, and not additions or most other reverse steps, which may be faster.", "cycle": {"simulation": "rev-vdW-DF2's at 400 °C", "outcome": "the cycles deposit an excess of the co-reactant's metal, with solid Al2O3 favoured; the co-reactant by itself, from the clean face, goes on depositing its own metal", "route": "A closed route for one unit of film, which doesn't run at any useful rate. It's pieced together from the commonest steps in any of that simulation's cycles, with a preference for taking up a co-reactant and for ordinary by-products. On balance this route takes up no H2.", "net": {"reaction": "Cu(hfac)(vtms)(g) + [Al(N(CH3)2)3]2(g) → CuAl(s) + Al(N(CH3)2)2(hfac)(g) + vtms(g) + 2 HN(CH3)2(g) + 2 CH3NCH2(g)", "electronic energy, and free energy at 200, 300 and 400 °C with each gas at 1 bar, in eV": {"rev-vdW-DF2": [2.93, -0.7, -1.4, -2.09], "r²SCAN+rVV10": [3.27, -0.36, -1.06, -1.75], "optB88-vdW": [3.31, -0.33, -1.72], "RPBE": [1.16, -2.48, -3.17, -3.87]}, "by_other_methods": {"about": "Enthalpy at 298 K, partly from measurement. The gases and the solid's free atoms are in each method, in Gaussians, with rev-vdW-DF2's vibrations. The atoms condense by their elements' measured enthalpies of sublimation (CRC Handbook, 2000), and a compound forms from its elements in rev-vdW-DF2. It has no spin–orbit coupling, whose lowering of a heavy atom would put deposition further downhill. No rate or simulation uses it. Against the tabulated enthalpies of 12 reductions of gaseous halides and oxides by H₂, the mean absolute error was 0.46 eV (20% of the mean size) in ωB97M-V, 0.55 (23%) in ωB97M(2) and 0.35 (15%) in CCSD(T). So ωB97M-V missed our pass mark (0.5 eV and 15%). On the 26 reactions by which the slabs' methods were checked, the mean absolute error was 0.72 eV (21% of the mean size) in ωB97M-V, 0.85 (25%) in ωB97M(2) and 0.32 (9.4%) in CCSD(T). On the 3 that burn ligands, the mean absolute error was 1.68 eV (2.7% of the mean size) in ωB97M-V, 1.68 (2.7%) in ωB97M(2) and 0.32 (2.1%) in CCSD(T) (on the 1 that gave a value). No scored case had Rh or Ir.", "enthalpy_at_25_°C_eV": {"ωB97M-V": 3.23, "ωB97M(2)": 3.55}}}, "doses": [{"dose": "Cu(hfac)(vtms)", "sum": "2 Al(s) + Cu(hfac)(vtms)(g) → CuAl(s) + Al(hfac)* + vtms(g)", "steps": [{"step": "Cu(hfac)(vtms)(g) → Cu(hfac)(vtms)*", "rev-vdW-DF2": [-3.68, 0.0, 3.6, 3.6, 3.5], "r²SCAN+rVV10": [-3.98, 0.0, 3.6, 3.6, 3.5], "optB88-vdW": [-4.07, 0.0, 3.6, 3.6, 3.5], "RPBE": [-1.26, 0.0, 3.6, 3.6, 3.5]}, {"step": "Cu(hfac)(vtms)* → Cu(vtms)* + hfac*, with no saddle by assumption", "note": "Many starts of Cu(hfac)(vtms)* fell apart as they relaxed on the learned potential PET-MAD, so the simulation lets it split and rejoin with no saddle, beside any path that has one. DFT didn't test that.", "reaction_energy_eV": {"rev-vdW-DF2": -0.39, "r²SCAN+rVV10": -0.29, "optB88-vdW": -0.34, "RPBE": -0.62}}, {"step": "Cu(vtms)* → Cu* + vtms*", "note": "Its top is the highest of several saddles.", "rev-vdW-DF2": [-0.12, 0.42, 7.9, 8.6, 9.2], "r²SCAN+rVV10": [0.25, 0.52, 6.8, 7.8, 8.4], "optB88-vdW": [-0.27, 0.36, 8.5, 9.1, 9.6], "RPBE": [-0.1, 0.52, 6.8, 7.7, 8.4], "bonds_at_the_saddle": "Cu–C 2.12 Å", "log10_prefactor": 12.3}, {"step": "vtms* → vtms(g)", "rev-vdW-DF2": [1.67, 1.67, 0.7, 3.7, 5.8], "r²SCAN+rVV10": [1.67, 1.67, 0.7, 3.7, 5.8], "optB88-vdW": [1.82, 1.82, -0.9, 2.4, 4.7], "RPBE": [0.66, 0.66, 11.4, 12.5, 13.1], "log10_prefactor": 18.4}, {"step": "Al(s) → Al*", "times": "2", "reaction_energy_eV": {"rev-vdW-DF2": 0.15, "r²SCAN+rVV10": 0.38, "optB88-vdW": 0.03, "RPBE": 0.23}}, {"step": "Al* + hfac* → Al(hfac)*", "rev-vdW-DF2": [-0.4, 2.2, 4.1, 5.4], "r²SCAN+rVV10": [-0.58, 1.03, 2.1, 4.0, 5.3], "optB88-vdW": [-0.32, 1.1, 1.4, 3.4, 4.8], "RPBE": [-0.17, 1.23, 0.0, 2.2, 3.8], "bonds_at_the_saddle": "Al–O 3.64 Å", "log10_prefactor": 13.1}, {"step": "Cu* → Cu(s)", "reaction_energy_eV": {"rev-vdW-DF2": -0.56, "r²SCAN+rVV10": -0.84, "optB88-vdW": -0.5, "RPBE": -0.47}}, {"step": "Cu(s) + Al* → CuAl(s)", "reaction_energy_eV": {"rev-vdW-DF2": -0.6, "r²SCAN+rVV10": -0.85, "optB88-vdW": -0.48, "RPBE": -0.65}}]}, {"dose": "Al(N(CH3)2)3", "sum": "Al(hfac)* + [Al(N(CH3)2)3]2(g) → 2 Al(s) + Al(N(CH3)2)2(hfac)(g) + 2 HN(CH3)2(g) + 2 CH3NCH2(g)", "steps": [{"step": "[Al(N(CH3)2)3]2(g) → 2 Al(N(CH3)2)3*", "rev-vdW-DF2": [-4.14, 0.0, 4.7, 4.6, 4.3], "r²SCAN+rVV10": [-4.46, 0.0, 4.7, 4.6, 4.5], "optB88-vdW": [-4.27, 0.0, 4.7, 4.6, 4.5], "RPBE": [-1.81, 0.0, -0.3, -1.7, -2.7]}, {"step": "Al(N(CH3)2)3* → Al(N(CH3)2)2* + N(CH3)2*", "times": "2", "rev-vdW-DF2": [-0.33, 0.92, 4.0, 5.6, 6.8], "r²SCAN+rVV10": [-0.21, 1.09, 2.2, 4.2, 5.6], "optB88-vdW": [-0.31, 0.91, 4.0, 5.7, 6.9], "RPBE": [-0.16, 0.78, 5.5, 6.9, 7.9], "bonds_at_the_saddle": "Al–N 3.56 Å", "log10_prefactor": 13.7}, {"step": "Al(N(CH3)2)2* → Al(N(CH3)2)* + N(CH3)2*", "times": "2", "rev-vdW-DF2": [0.45, 1.24, 0.7, 3.0, 4.6], "r²SCAN+rVV10": [0.63, 1.43, -1.2, 1.4, 3.2], "optB88-vdW": [0.42, 1.23, 0.8, 3.1, 4.7], "RPBE": [0.38, 1.12, 2.1, 4.1, 5.5], "bonds_at_the_saddle": "Al–N 3.27 Å", "log10_prefactor": 13.9}, {"step": "Al(N(CH3)2)* → Al* + N(CH3)2*", "times": "2", "rev-vdW-DF2": [0.25, 0.93, 4.6, 6.2, 7.4], "r²SCAN+rVV10": [0.5, 1.2, 1.6, 3.8, 5.4], "optB88-vdW": [0.19, 0.87, 5.2, 6.8, 7.9], "RPBE": [0.16, 0.81, 5.8, 7.3, 8.3], "bonds_at_the_saddle": "Al–N 3.37 Å", "log10_prefactor": 14.4}, {"step": "Al(hfac)* + N(CH3)2* → Al(N(CH3)2)(hfac)*", "rev-vdW-DF2": [-0.66, 0.48, 7.8, 8.7, 9.3], "r²SCAN+rVV10": [-1.01, 0.48, 7.8, 8.7, 9.3], "optB88-vdW": [-0.62, 0.46, 8.0, 8.9, 9.5], "RPBE": [-0.57, 0.53, 7.3, 8.3, 8.9], "bonds_at_the_saddle": "Al–N 3.41 Å", "log10_prefactor": 12.9}, {"step": "Al(N(CH3)2)(hfac)* + N(CH3)2* → Al(N(CH3)2)2(hfac)*", "rev-vdW-DF2": [0.2, 0.8, 4.1, 5.6, 6.7], "r²SCAN+rVV10": [0.16, 0.89, 3.2, 4.8, 6.0], "optB88-vdW": [0.12, 0.72, 5.0, 6.4, 7.3], "RPBE": [0.24, 0.76, 4.6, 6.0, 7.0], "bonds_at_the_saddle": "Al–N 2.62 Å", "log10_prefactor": 12.7}, {"step": "Al(N(CH3)2)2(hfac)* → Al(N(CH3)2)2(hfac)(g)", "rev-vdW-DF2": [3.78, 3.78, -18.3, -11.3, -6.5], "r²SCAN+rVV10": [4.14, 4.14, -22.1, -14.5, -9.2], "optB88-vdW": [4.11, 4.11, -21.8, -14.2, -9.0], "RPBE": [1.16, 1.16, 9.7, 11.7, 13.1], "log10_prefactor": 21.9}, {"step": "N(CH3)2* → CH3NCH2* + H*", "times": "2", "rev-vdW-DF2": [0.13, 0.82, 5.5, 6.9, 7.8], "r²SCAN+rVV10": [0.24, 0.82, 5.6, 6.9, 7.9], "optB88-vdW": [0.02, 0.81, 5.7, 7.0, 8.0], "RPBE": [0.24, 0.82, 5.6, 6.9, 7.9], "bonds_at_the_saddle": "C–H 1.97 Å", "log10_prefactor": 14.1}, {"step": "N(CH3)2* + H* → HN(CH3)2*", "times": "2", "rev-vdW-DF2": [-0.03, 0.95, 3.8, 5.5, 6.7], "r²SCAN+rVV10": [-0.21, 1.01, 3.2, 5.0, 6.3], "optB88-vdW": [0.1, 3.1, 5.0, 6.3], "RPBE": [-0.12, 0.96, 3.7, 5.5, 6.7], "bonds_at_the_saddle": "N–H 1.57 Å", "log10_prefactor": 13.9}, {"step": "HN(CH3)2* → HN(CH3)2(g)", "times": "2", "rev-vdW-DF2": [1.4, 1.4, 3.1, 5.4, 7.1], "r²SCAN+rVV10": [1.52, 1.52, 1.8, 4.4, 6.2], "optB88-vdW": [1.46, 1.46, 2.5, 4.9, 6.6], "RPBE": [0.68, 0.68, 10.8, 11.8, 12.5], "log10_prefactor": 17.8}, {"step": "CH3NCH2* → CH3NCH2(g)", "times": "2", "rev-vdW-DF2": [2.05, 2.05, -3.1, 0.5, 3.1], "r²SCAN+rVV10": [2.06, 2.06, -3.2, 0.5, 3.1], "optB88-vdW": [2.19, 2.19, -4.5, -0.6, 2.1], "RPBE": [1.2, 1.2, 6.0, 8.0, 9.5], "log10_prefactor": 18.6}, {"step": "Al* → Al(s)", "times": "2", "reaction_energy_eV": {"rev-vdW-DF2": -0.15, "r²SCAN+rVV10": -0.38, "optB88-vdW": -0.03, "RPBE": -0.23}}]}]}, "competing_reactions": {"fastest_steps_of_each_reactant_and_ligand": {"Cu(hfac)(vtms)*": [{"step": "Cu(hfac)(vtms)* → Cu(vtms)* + hfac*, with no saddle by assumption", "values": "as above"}, {"step": "Cu(hfac)(vtms)* → Cu(vtms)* + hfac*", "rev-vdW-DF2": [-0.39, 0.3, 9.3, 9.9, 10.3], "r²SCAN+rVV10": [-0.29, 0.47, 7.6, 8.4, 9.1], "optB88-vdW": [-0.34, 0.26, 9.8, 10.3, 10.6], "RPBE": [-0.62, 0.04, 12.2, 12.2, 12.3], "bonds_at_the_saddle": "Cu–O 3.20 Å", "log10_prefactor": 12.6}, {"step": "Cu(hfac)(vtms)* → Cu(hfac)* + vtms*", "note": "Its top isn't a converged saddle, but is held where a learned potential's was.", "rev-vdW-DF2": [-0.63, 0.61, 6.9, 8.0, 8.8], "r²SCAN+rVV10": [-0.49, 0.68, 6.2, 7.5, 8.3], "optB88-vdW": [-0.65, 0.6, 7.0, 8.1, 8.9], "RPBE": [-0.73, 0.27, 10.6, 11.1, 11.4], "log10_prefactor": 13.4}, {"step": "Cu(hfac)(vtms)* → Cu(hfac)(vtms)(g)", "rev-vdW-DF2": [3.68, 3.68, -19.8, -13.0, -8.3], "r²SCAN+rVV10": [3.98, 3.98, -23.0, -15.7, -10.6], "optB88-vdW": [4.07, 4.07, -24.0, -16.5, -11.2], "RPBE": [1.26, 1.26, 6.0, 8.3, 9.8], "log10_prefactor": 19.3}], "Al(N(CH3)2)3*": [{"step": "Al(N(CH3)2)3* → Al(N(CH3)2)2* + N(CH3)2*", "values": "as above"}, {"step": "Al(N(CH3)2)3* → Al(N(CH3)2)3(g)", "rev-vdW-DF2": [3.02, 3.02, -12.4, -6.9, -3.1], "r²SCAN+rVV10": [3.28, 3.28, -15.2, -9.3, -5.1], "optB88-vdW": [3.15, 3.15, -13.8, -8.1, -4.1], "RPBE": [1.33, 1.33, 5.6, 7.9, 9.5], "log10_prefactor": 19.6}], "H2*": [{"step": "H2* → H2(g)", "rev-vdW-DF2": [0.05, 0.05, 12.0, 12.0, 11.9], "r²SCAN+rVV10": [0.05, 0.05, 12.1, 12.0, 11.9], "optB88-vdW": [0.06, 0.06, 11.9, 11.9, 11.8], "RPBE": [-0.01, 0.0, 12.7, 12.5, 12.4], "log10_prefactor": 12.4}, {"step": "H2* → 2 H*", "rev-vdW-DF2": [-0.36, 0.49, 6.2, 6.9, 7.3], "r²SCAN+rVV10": [-0.34, 0.64, 4.6, 5.6, 6.2], "optB88-vdW": [-0.46, 0.47, 6.5, 7.1, 7.5], "RPBE": [-0.26, 0.63, 4.7, 5.7, 6.3], "bonds_at_the_saddle": "H–H 0.97 Å", "log10_prefactor": 11.2}], "vtms*": [{"step": "vtms* → vtms(g)", "values": "as above"}, {"step": "vtms* → Si(CH3)2(CHCH2)* + CH3*", "rev-vdW-DF2": [-0.17, 1.59, -3.9, -1.0, 1.0], "r²SCAN+rVV10": [-0.08, 1.64, -4.5, -1.5, 0.6], "optB88-vdW": [-0.22, 1.62, -4.2, -1.3, 0.8], "RPBE": [-0.03, 1.78, -5.9, -2.7, -0.4], "bonds_at_the_saddle": "Si–C 2.61 Å", "log10_prefactor": 12.9}, {"step": "vtms* → Si(CH3)3* + CH2CH*", "rev-vdW-DF2": [0.68, 1.68, -4.9, -1.7, 0.5], "r²SCAN+rVV10": [0.9, 1.77, -5.8, -2.5, -0.2], "optB88-vdW": [0.61, 1.71, -5.1, -2.0, 0.3], "RPBE": [0.73, 1.75, -5.6, -2.4, -0.1], "bonds_at_the_saddle": "C–Si 2.69 Å", "log10_prefactor": 13.0}], "hfac*": [{"step": "hfac* → CF2C(O)CHC(CF3)O* + F*", "rev-vdW-DF2": [-1.87, 0.01, 12.6, 12.6, 12.6], "r²SCAN+rVV10": [-1.89, 0.0, 12.9, 12.8, 12.8], "optB88-vdW": [-1.96, 0.0, 12.7, 12.7, 12.7], "RPBE": [-2.03, 0.06, 12.0, 12.1, 12.1], "bonds_at_the_saddle": "C–F 1.57 Å", "log10_prefactor": 12.6}, {"step": "hfac* → CF3C(O)CC(CF3)O* + H*", "rev-vdW-DF2": [0.68, 1.77, -3.5, -0.4, 1.7], "r²SCAN+rVV10": [0.75, 1.81, -3.9, -0.8, 1.4], "optB88-vdW": [0.67, 1.91, -4.9, -1.7, 0.6], "RPBE": [0.55, 1.67, -2.4, 0.5, 2.5], "bonds_at_the_saddle": "C–H 1.56 Å", "log10_prefactor": 15.1}], "N(CH3)2*": [{"step": "N(CH3)2* → CH3NCH2* + H*", "values": "as above"}]}, "the_precursor_alone": {"about": "One dose and purge of the precursor on the clean face at 400 °C, in rev-vdW-DF2's simulation.", "gases_given_off_less_taken_up_per_nm2": {"Cu(hfac)(vtms)(g)": -1.0, "vtms(g)": 1.0}, "left_on_each_nm2": {"F*": 6.1, "O*": 1.0, "CCCHC(C)O*": 1.0, "Al*": 0.78, "Cu*": 0.3}, "one_of_its_routes": "4/5 CuAl(s) + Cu(hfac)(vtms)(g) → 1/5 Cu9Al4(s) + vtms(g) + CCCHC(C)O* + 6 F* + O*", "steps": [{"step": "Cu(hfac)(vtms)(g) → Cu(hfac)(vtms)*", "values": "as above"}, {"step": "Cu(hfac)(vtms)* → Cu(vtms)* + hfac*, with no saddle by assumption", "values": "as above"}, {"step": "hfac* → CF2C(O)CHC(CF3)O* + F*", "values": "as above"}, {"step": "CF2C(O)CHC(CF3)O* → CF3C(O)CHC(CF)O* + F*", "note": "Its lowest proposed path had no saddle. Any further barrier is the height of a pose on that path over the lowest one.", "rev-vdW-DF2": [-1.8, 0.08, 12.2, 12.3, 12.4], "r²SCAN+rVV10": [-1.74, 0.1, 12.0, 12.1, 12.2], "optB88-vdW": [-1.96, 0.04, 12.5, 12.6, 12.6], "RPBE": [-1.72, 0.14, 11.5, 11.7, 11.9], "log10_prefactor": 13.0}, {"step": "CF3C(O)CHC(CF)O* → CF2C(O)CHC(CF)O* + F*", "rev-vdW-DF2": [-1.53, 0.24, 10.1, 10.5, 10.8], "r²SCAN+rVV10": [-1.55, 0.23, 10.2, 10.6, 10.9], "optB88-vdW": [-1.69, 0.21, 10.4, 10.7, 11.0], "RPBE": [-1.03, 0.4, 8.4, 9.2, 9.7], "bonds_at_the_saddle": "C–F 1.58 Å", "log10_prefactor": 12.6}, {"step": "CF2C(O)CHC(CF)O* → CC(O)CHC(CF2)O* + F*", "rev-vdW-DF2": [-2.48, 0.4, 8.9, 9.6, 10.2], "r²SCAN+rVV10": [-2.61, 0.4, 8.9, 9.6, 10.2], "optB88-vdW": [-2.48, 0.42, 8.6, 9.4, 10.0], "RPBE": [-2.77, 0.37, 9.2, 9.9, 10.4], "bonds_at_the_saddle": "C–F 1.72 Å", "log10_prefactor": 13.1}, {"step": "Cu(vtms)* → Cu* + vtms*", "values": "as above"}, {"step": "CC(O)CHC(CF2)O* → CC(O)CHC(CF)O* + F*", "rev-vdW-DF2": [-1.58, 0.18, 11.2, 11.5, 11.7], "r²SCAN+rVV10": [-1.69, 0.16, 11.5, 11.7, 11.9], "optB88-vdW": [-1.72, 0.12, 11.9, 12.1, 12.2], "RPBE": [-1.39, 0.28, 10.2, 10.7, 11.0], "bonds_at_the_saddle": "C–F 1.82 Å", "log10_prefactor": 13.1}, {"step": "vtms* → vtms(g)", "values": "as above"}, {"step": "CC(O)CHC(CF)O* → CC(O)CHC(C)O* + F*", "rev-vdW-DF2": [-2.13, 0.15, 12.2, 12.4, 12.6], "r²SCAN+rVV10": [-2.06, 0.29, 10.7, 11.2, 11.5], "optB88-vdW": [-2.17, 0.09, 12.8, 12.9, 13.0], "RPBE": [-2.11, 0.1, 12.8, 12.9, 13.0], "bonds_at_the_saddle": "C–F 1.93 Å", "log10_prefactor": 13.7}, {"step": "CC(O)CHC(C)O* → CCCHC(C)O* + O*", "rev-vdW-DF2": [-0.87, 0.96, 3.5, 5.2, 6.5], "r²SCAN+rVV10": [-0.66, 1.09, 2.1, 4.1, 5.5], "optB88-vdW": [-1.11, 0.77, 5.5, 6.9, 7.9], "RPBE": [-0.94, 0.9, 4.1, 5.8, 6.9], "bonds_at_the_saddle": "C–O 1.90 Å", "log10_prefactor": 13.7}, {"step": "Cu* → Cu(s)", "values": "as above"}, {"step": "9/5 CuAl(s) → 1/5 Cu9Al4(s) + Al*", "times": "4/9", "reaction_energy_eV": {"rev-vdW-DF2": 0.4, "r²SCAN+rVV10": 0.63, "optB88-vdW": 0.31, "RPBE": 0.45}}, {"step": "9/4 Cu(s) + Al* → 1/4 Cu9Al4(s)", "times": "4/9", "reaction_energy_eV": {"rev-vdW-DF2": -0.84, "r²SCAN+rVV10": -1.13, "optB88-vdW": -0.69, "RPBE": -0.91}}]}, "by_thermodynamics": {"about": "Each reactant's most favourable overall reaction by itself or with the film, whatever its rate, among the calculated solids and this network's gases, by rev-vdW-DF2's free energy at 300 °C.", "Cu(hfac)(vtms)": {"reaction": "103/5 CuAl(s) + Cu(hfac)(vtms)(g) → 12/5 Cu9Al4(s) + 2/3 Al2O3(s) + 23/12 Al4C3(s) + 2 AlF3(s) + SiC(s) + 13/4 CH4(g)", "electronic energy, and free energy at 200, 300 and 400 °C with each gas at 1 bar, in eV": {"rev-vdW-DF2": [-25.85, -26.43, -26.47, -26.54], "r²SCAN+rVV10": [-28.18, -28.76, -28.81, -28.87], "optB88-vdW": [-27.76, -28.33, -28.38, -28.45], "RPBE": [-21.01, -21.59, -21.64, -21.7]}, "agreement": "The functionals agree on the sign at 300 °C, where they differ by up to 7.17 eV, or 27% of its mean size."}, "Al(N(CH3)2)3": {"reaction": "72/5 CuAl(s) + [Al(N(CH3)2)3]2(g) → 8/5 Cu9Al4(s) + Al4C3(s) + 6 AlN(s) + 9 CH4(g)", "electronic energy, and free energy at 200, 300 and 400 °C with each gas at 1 bar, in eV": {"rev-vdW-DF2": [-17.94, -23.33, -24.26, -25.19], "r²SCAN+rVV10": [-19.57, -24.96, -25.89, -26.82], "optB88-vdW": [-19.13, -24.52, -25.45, -26.38], "RPBE": [-16.71, -22.1, -23.03, -23.96]}, "agreement": "The functionals agree on the sign at 300 °C, where they differ by up to 2.86 eV, or 12% of its mean size."}, "H2": "none"}, "decomposition_in_the_gas": {"method": "Single points in Gaussian bases in our DFT code, on PBE0-D3(BJ) structures, for the single steps that a search with the learned potential OrbMol-v2 found likeliest. Saddles have transition-state theory's rates, and bonds that break without one a ceiling, from rejoining at every collision. The rates are for 10 Pa of the vapour in 100 Pa of N2, and are forward ones alone, so less is lost where the products rejoin. Surfaces, chains and routes of several steps aren't counted, and can be far faster. Against 5 measured rates of silanes' and aluminium alkyls' eliminations at high pressure, the rates were off by a mean factor of 18.1 in ωB97M-V, 19.8 in PBE0-D3(BJ) and 86.0 in r²SCAN-D4. As free-energy barriers, in ωB97M-V, 8 differences between them of over 0.2 eV (0.68 on average) were 29% off, and 100% had the right sign. So ωB97M-V missed our pass mark (tenfold, with differences under 50% off and 85% right in sign). No transition metal's rate was checked, nor the slowing at low pressure. These rates aren't in the simulation.", "Cu(hfac)(vtms)": {"fastest_at_400_°C": "Cu(hfac)(vtms) → Cu(hfac) + vtms", "log10 of a ceiling on the calculated channels' forward rate per second at 200, 300 and 400 °C": {"ωB97M-V": [1.1, 4.4, 6.4], "PBE0-D3(BJ)": [-0.4, 3.1, 5.6], "r²SCAN-D4": [-4.1, 0.1, 3.0], "ωB97M(2)": [-2.0, 1.8, 4.5], "CCSD(T)": [-1.2, 2.4, 5.0]}}, "Al(N(CH3)2)3": {"fastest_at_400_°C": "Al(N(CH3)2)3 → AlH(N(CH3)2)2 + CH3NCH2", "doubts": ["These are the rates of the route through single Al(N(CH3)2)3 alone, and neither the vapour's rate nor a ceiling on it: at 300 °C it's mostly oligomers, which may decompose far faster by themselves.", "Some of these results are doubtful; see the notes after them."], "log10 of the calculated channels' forward rate per second at 200, 300 and 400 °C": {"ωB97M-V": [-10.5, -5.0, -1.2], "PBE0-D3(BJ)": [-9.6, -4.3, -0.5], "r²SCAN-D4": [-8.3, -3.2, 0.4], "ωB97M(2)": [-10.5, -5.0, -1.2], "CCSD(T)": [-10.8, -5.3, -1.4]}, "notes_on_the_results": {"doubts": ["The splitting of Al2(N(CH3)2)6 isn't counted as decomposition. In ωB97M-V, under 0.1% of the formula units in 10 Pa are single Al(N(CH3)2)3 at 100 °C, and 16.8% at 400 °C. The total lacks their reactions with each other, and the oligomers' own channels."]}}, "H2": {"fastest_at_400_°C": "H2 → 2 H", "log10 of a ceiling on the calculated channels' forward rate per second at 200, 300 and 400 °C": {"ωB97M-V": [-39.8, -31.6, -25.8], "PBE0-D3(BJ)": [-38.0, -30.1, -24.5], "r²SCAN-D4": [-39.4, -31.3, -25.6], "ωB97M(2)": [-39.8, -31.6, -25.8], "CCSD(T)": [-40.2, -31.9, -26.1]}}}}, "simulated_growth": {"about": "Simulated every 25 °C. Growth is the metal's atoms a nm² in the last cycle, and counts from 0.15. It's unlimited, as in chemical vapour deposition, if it's over 30 or if a dose of the precursor by itself still deposits over a quarter as much after 200 to 1,900 s of it, on the shared steps, which lack any traps or routes that this cycle's add. That deposit may then still be changing, by tenfold or more. What one reactant deposits otherwise is named at about that share, and etching is a net loss of the metal. Such rates assume an endless supply of gas. Self-limited growth needn't be saturated, since the cycle may clear the residues that stop a reactant by itself. A window is where growth is self-limited, the metal's share of the deposit is within 9 at.% of the film's, the precursor doesn't go on depositing with its residues, and no foreign solid is named. One is named only if it's favoured at the end of every dose (in unlimited growth, of the precursor's), among the elements and the incomplete set of compounds, nearly all binary, that were calculated. The face also has to hold over one atom a nm² of each of its foreign elements, even if only in whole ligands, so a solid may be favoured within a window too. Of several, the one that gains most for each of its atoms is named, though another may be more stable. Where the cycles swing, and no solid passes that test in all of them, one that passes it in over half of them is named. All four functionals put every checked deposition from a halide, a carbonyl or RuO4 too far uphill, by about half of its enthalpy's mean size, so a lack of growth, or etching, may be false even where they agree.", "doubt": "As the precursor lands, a ligand already lets go of much of its hold on the metal, so its binding includes that, and its first barriers aren't those of the whole molecule. Whether a search finds such a form is partly chance, and can make similar precursors' binding differ by over 2 eV. The precursor's carbon has no sink in the model's main runs, so any that stays shuts the face, and limits the growth by assumption. A lack of deposition by the precursor alone, or a window's upper end, is therefore no sign that it's stable. In the other limit, if its carbon can also become graphite with no barrier, which may be too easy, the precursor alone still stops up to 650 °C in rev-vdW-DF2. Other residues, or fragments that don't reach bare C, can still shut the face, so that is no sign of stability either. Near or below the simulated amounts of F* and O*, DFT's layers rebuild the face or react, so their saturation is unsure, and a real face may go on reacting.", "rev-vdW-DF2": {"outcomes": {"50 to 75 °C": "no growth of CuAl, with solid Al2O3 favoured", "100 to 250 °C": "no growth of CuAl, with solid Al2O3 favoured; the co-reactant by itself, from the clean face, goes on depositing its own metal", "275 to 300 °C": "no growth of CuAl, with solid C favoured; the co-reactant by itself, from the clean face, goes on depositing its own metal", "325 °C": "the cycles deposit an excess of the co-reactant's metal, with solid C favoured; the co-reactant by itself, from the clean face, goes on depositing its own metal", "350 to 425 °C": "the cycles deposit an excess of the co-reactant's metal, with solid Al2O3 favoured; the co-reactant by itself, from the clean face, goes on depositing its own metal", "450 to 475 °C": "the cycles deposit an excess of the co-reactant's metal, off the film's composition, with solid Al2O3 favoured; the co-reactant by itself, from the clean face, goes on depositing its own metal", "500 to 650 °C": "the cycles deposit an excess of the co-reactant's metal, off the film's composition; the co-reactant by itself, from the clean face, goes on depositing its own metal"}, "°C": [100, 150, 200, 250, 300, 350, 400], "Cu in a cycle": [0, 0, 0, 0.091, 0.11, 0.029, 0.025], "Al in a cycle": [0, 0, 0, 0.037, 0.2, 1.4, 1.3], "Cu from the precursor alone, with no sink for its carbon": [0, 0, 0, 0, 0, 0, 0], "Cu from the precursor alone, if its residues can form solids, and its carbon graphite, with no barrier": [0, 0, 0, 0, 0, 0, 0], "atoms from Al(N(CH3)2)3 alone, in one dose after a long exposure of the clean face": [0.46, 34, 1100, 17000, 180000, 1200000, 5600000], "still_changing_in_the_last_cycle": "250, 300 and 350 to 400 °C", "where_the_layer_swings_from_cycle_to_cycle_so_that_the_last_ones'_mean_is_given": "450 °C", "C left in broken ligands by its first dose": [6.2, 5.8, 5.7, 5.6, 5.4, 5.2, 5.1], "at_300_°C_where_the_cycles_give_no_growth": {"left_on_each_nm2": {"F*": 5.8, "Al*": 5.6, "O*": 3.6, "Al(N(CH3)2)2*": 1.8}, "most_limiting_step": "Al(N(CH3)2)2* + hfac* → Al(N(CH3)2)2(hfac)*, in the dose and purge of Cu(hfac)(vtms). Its barrier on the bare face is 0.66 eV. Made ten times faster both ways, it raises the growth a few cycles later from 0.12 to 0.67, the most of 18 tried that pile up no residue. Over the last 20 of 200 more cycles the mean growth is 0.62 with that haste, and 0.1 without."}}, "r²SCAN+rVV10": {"outcomes": {"50 to 150 °C": "no growth of CuAl, with solid Al2O3 favoured", "175 to 275 °C": "no growth of CuAl, with solid Al2O3 favoured; the co-reactant by itself, from the clean face, goes on depositing its own metal", "300 to 350 °C": "growth, with solid Al2O3 favoured; the co-reactant by itself, from the clean face, goes on depositing its own metal", "375 to 425 °C": "no growth of CuAl, with solid Al2O3 favoured; the co-reactant by itself, from the clean face, goes on depositing its own metal", "450 °C": "the cycles deposit an excess of the co-reactant's metal, with solid Al2O3 favoured; the co-reactant by itself, from the clean face, goes on depositing its own metal", "475 to 500 °C": "the cycles deposit an excess of the co-reactant's metal, off the film's composition, with solid Al2O3 favoured; the co-reactant by itself, from the clean face, goes on depositing its own metal", "525 to 650 °C": "the cycles deposit an excess of the co-reactant's metal, off the film's composition; the co-reactant by itself, from the clean face, goes on depositing its own metal"}, "°C": [100, 150, 200, 250, 300, 350, 400], "Cu in a cycle": [0, 0, 0, 0.072, 0.2, 0.33, 0.016], "Al in a cycle": [0, 0, 0, 0.033, 0.2, 0.41, 0.22], "Cu from the precursor alone, with no sink for its carbon": [0, 0, 0, 0, 0, 0, 0], "Cu from the precursor alone, if its residues can form solids, and its carbon graphite, with no barrier": [0, 0, 0, 0, 0, 0, 0], "atoms from Al(N(CH3)2)3 alone, in one dose after a long exposure of the clean face": [0, 0.042, 2.3, 69, 1200, 13000, 100000], "still_changing_in_the_last_cycle": "250 and 325 to 400 °C", "where_the_film_loses_almost_only_Al,_which_can't_last": "225 °C", "earlier_cycles_that_did_grow_where_the_last_doesn't,_if_ten_or_more": {"275 °C": 28, "375 °C": 78, "400 °C": 45}, "C left in broken ligands by its first dose": [6.0, 5.7, 5.7, 5.7, 5.6, 5.5, 5.3], "at_275_°C_where_the_cycles_give_no_growth": {"left_on_each_nm2": {"F*": 7.4, "O*": 3.2, "Al(N(CH3)2)2*": 1.4, "AlH(N(CH3)2)2*": 0.71}, "most_limiting_step": "Al(N(CH3)2)2* + hfac* → Al(N(CH3)2)2(hfac)*, in the dose and purge of Cu(hfac)(vtms). Its barrier on the bare face is 0.68 eV. Made ten times faster both ways, it raises the growth a few cycles later from 0.1 to 0.55, the most of 17 tried that pile up no residue. Over the last 20 of 200 more cycles the mean growth is 0.52 with that haste, and 0.095 without."}}, "optB88-vdW": {"outcomes": {"50 to 75 °C": "no growth of CuAl, with solid Al2O3 favoured", "100 to 250 °C": "no growth of CuAl, with solid Al2O3 favoured; the co-reactant by itself, from the clean face, goes on depositing its own metal", "275 to 300 °C": "no growth of CuAl, with solid C favoured; the co-reactant by itself, from the clean face, goes on depositing its own metal", "325 °C": "growth, with solid C favoured; the co-reactant by itself, from the clean face, goes on depositing its own metal", "350 °C": "growth, off the film's composition, with solid C favoured; the co-reactant by itself, from the clean face, goes on depositing its own metal", "375 to 500 °C": "growth, off the film's composition, with solid Al2O3 favoured; the co-reactant by itself, from the clean face, goes on depositing its own metal", "525 °C": "growth, off the film's composition, with solid AlF3 favoured; the co-reactant by itself, from the clean face, goes on depositing its own metal", "550 to 575 °C": "the cycles deposit an excess of the co-reactant's metal, off the film's composition, with solid AlF3 favoured; the co-reactant by itself, from the clean face, goes on depositing its own metal", "600 to 650 °C": "the cycles deposit an excess of the co-reactant's metal, off the film's composition; the co-reactant by itself, from the clean face, goes on depositing its own metal"}, "°C": [100, 150, 200, 250, 300, 350, 400], "Cu in a cycle": [0, 0, 0, 0.13, 0.085, 0.26, 0.19], "Al in a cycle": [0, 0, 0, 0.059, 0.084, 0.81, 1.3], "Cu from the precursor alone, with no sink for its carbon": [0, 0, 0, 0, 0, 0, 0], "Cu from the precursor alone, if its residues can form solids, and its carbon graphite, with no barrier": [0, 0, 0, 0, 0, 0, 0.014], "atoms from Al(N(CH3)2)3 alone, in one dose after a long exposure of the clean face": [0.57, 44, 210, 2000, 72000, 790000, 3500000], "still_changing_in_the_last_cycle": "250 to 300 and 350 to 400 °C", "earlier_cycles_that_did_grow_where_the_last_doesn't,_if_ten_or_more": {"250 °C": 25, "275 °C": 41, "300 °C": 42}, "C left in broken ligands by its first dose": [6.3, 5.8, 5.5, 5.2, 5.1, 5.1, 5.0], "at_300_°C_where_the_cycles_give_no_growth": {"left_on_each_nm2": {"F*": 7.3, "O*": 2.4, "Al(N(CH3)2)2*": 2.1, "Al*": 1.3}, "most_limiting_step": "Al(N(CH3)2)2* + hfac* → Al(N(CH3)2)2(hfac)*, in the dose and purge of Cu(hfac)(vtms). Its barrier on the bare face is 0.63 eV. Made ten times faster both ways, it raises the growth a few cycles later from 0.084 to 0.5, the most of 18 tried that pile up no residue. Over the last 20 of 200 more cycles the mean growth is 0.49 with that haste, and 0.081 without."}}, "RPBE": {"outcomes": {"50 °C": "no growth of CuAl, with solid Al2O3 favoured", "75 to 250 °C": "no growth of CuAl, with solid Al2O3 favoured; the co-reactant by itself, from the clean face, goes on depositing its own metal", "275 to 475 °C": "no growth of CuAl, with solid C favoured; the co-reactant by itself, from the clean face, goes on depositing its own metal", "500 to 525 °C": "the cycles deposit an excess of the co-reactant's metal, off the film's composition, with solid Al2O3 favoured; the co-reactant by itself, from the clean face, goes on depositing its own metal", "550 to 650 °C": "the cycles deposit an excess of the co-reactant's metal, off the film's composition; the co-reactant by itself, from the clean face, goes on depositing its own metal"}, "°C": [100, 150, 200, 250, 300, 350, 400], "Cu in a cycle": [0, 0, 0, 0, 0, 0, 0.012], "Al in a cycle": [-0.013, 0, 0, 0, 0, 0.0054, 0.018], "Cu from the precursor alone, with no sink for its carbon": [0, 0, 0, 0, 0, 0, 0], "Cu from the precursor alone, if its residues can form solids, and its carbon graphite, with no barrier": [0, 0, 0, 0, 0, 0, 0], "atoms from Al(N(CH3)2)3 alone, in one dose after a long exposure of the clean face": [20, 910, 12000, 76000, 180000, 100000, 39000], "still_changing_in_the_last_cycle": "400 to 450 °C", "where_the_film_loses_almost_only_Al,_which_can't_last": "100 °C", "C left in broken ligands by its first dose": [3.8, 3.7, 3.7, 3.6, 3.6, 3.5, 3.4], "at_400_°C_where_the_cycles_give_no_growth": {"left_on_each_nm2": {"O*": 4.1, "Al*": 2.7, "F*": 1.3, "CCCCC*": 0.91}, "most_limiting_step": "The face is still slowly filling with O, of which the doses remove less than they bring."}}, "rev-vdW-DF2, if every adsorbate crowds every other": {"50 to 175 °C": "no growth of CuAl, with solid Al2O3 favoured", "200 to 325 °C": "no growth of CuAl, with solid Al2O3 favoured; the co-reactant by itself, from the clean face, goes on depositing its own metal", "350 °C": "no growth of CuAl, with solid C favoured; the co-reactant by itself, from the clean face, goes on depositing its own metal", "375 to 550 °C": "no growth of CuAl, with solid Al2O3 favoured; the co-reactant by itself, from the clean face, goes on depositing its own metal", "575 to 650 °C": "the cycles deposit an excess of the co-reactant's metal, off the film's composition; the co-reactant by itself, from the clean face, goes on depositing its own metal"}}, "one_simulated_cycle": {"about": "Cycle 100 of rev-vdW-DF2's simulation at 400 °C, on each nm². Only the largest amounts are given.", "doses": [{"dose": "Cu(hfac)(vtms)", "gases_given_off_less_taken_up": {"Cu(hfac)(vtms)(g)": -0.025, "vtms(g)": 0.025}, "left_after_its_purge": {"Al*": 8.4, "O*": 8.1, "F*": 0.13}, "change_in_solids": {"Al(s)": -0.062}}, {"dose": "Al(N(CH3)2)3", "gases_given_off_less_taken_up": {"CH3NCH2(g)": 91, "AlH(N(CH3)2)2(g)": 91, "[Al(N(CH3)2)3]2(g)": -37, "Al(N(CH3)2)3(g)": -19, "H2(g)": 0.23, "Al(N(CH3)2)2(hfac)(g)": 0.018, "HCN(g)": 0.0099}, "left_after_its_purge": {"Al*": 8.4, "O*": 8.1, "Al(N(CH3)2)2*": 1.8, "Al(N(CH3)2)*": 0.13, "F*": 0.12}, "change_in_solids": {"Al(s)": -0.52}}, {"dose": "H2", "gases_given_off_less_taken_up": {"CH3NCH2(g)": 3.3, "H2(g)": 1.4, "HN(CH3)2(g)": 0.3, "HF(g)": 0.039, "AlH(N(CH3)2)2(g)": 0.02, "Al(N(CH3)2)3(g)": 0.015, "CH3CCH(g)": 0.0082}, "left_after_its_purge": {"Al*": 8.4, "O*": 8.1, "F*": 0.086}, "change_in_solids": {"Al(s)": 1.9}}], "atoms_still_piling_up_in_each_cycle": {"C": 0.007, "O": 0.0053}}, "simulated_window_up_to_400_°C": {"rev-vdW-DF2": "none", "r²SCAN+rVV10": "none", "optB88-vdW": "none", "RPBE": "none", "agreement": "No functional has one.", "rev-vdW-DF2, if every adsorbate crowds every other": "none", "rev-vdW-DF2, if the steps whose tops weren't found have no barrier": "none"}}